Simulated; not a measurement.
{"formula": "HgCdS2", "space_group": "Pna2_1", "property": "point defect", "of": {"defect": "S on Hg's site"}, "method": {"name": "HSE06 supercell at one k-point, with the atoms held where r²SCAN+rVV10 left them after a search in PBEsol, and corrected for its size", "program": "VASP 6.6.1, with our DFT code for the band gap and the permittivities, and pydefect 0.10.1 for the correction"}, "notes": ["Charges from +4 to −2 were calculated, in a supercell of 48 atoms whose images lie 9.9 Å apart. There, at one mean-value k-point, away from Γ, VASP relaxed 27 defect structures with PBEsol, and then, with r²SCAN+rVV10, the best at each charge that the defect held. A relaxation stops, often at its first step in the second functional, once it is predicted to gain under 4 meV more in the first or 8 meV in the second, and that gain is counted. One that runs out of steps may have up to 50 meV left. The size correction (after Kumagai and Oba) uses a static permittivity of 12.5 to 13.8 by axis.", "Only the nearest neighbours are listed, so longer bonds may be left out.", "The remaining notes are on the crystal's structure and ground state.", "Without spin–orbit coupling, a narrow gap in r²SCAN+rVV10 of a compound of Sb, Te, Hg or Tl can be too wide as well as too narrow."], "caution": "Some of these results are doubtful; see the notes after them.", "structure": {"cell": {"a": 7.2, "b": 8.304, "c": 6.777}, "sites": [["Hg", "4a", 0.0834, 0.1245, 0], ["Cd", "4a", 0.0838, 0.6245, 0.0002], ["S", "4a", 0.0821, 0.6237, 0.6261], ["S", "4a", 0.0844, 0.1269, 0.6224]], "relaxed_in": "r²SCAN+rVV10", "starting_structure": "a calculated one from the Alexandria database"}, "values": {"host_band_gap_eV": 1.32, "stable_charges": [2, 1, 0], "transition_levels": [{"charges": "+2/+1", "above_valence_band_eV": 0.38, "below_conduction_band_eV": 0.94}, {"charges": "+1/0", "above_valence_band_eV": 0.61, "below_conduction_band_eV": 0.71}]}, "ground_state": {"method": "r²SCAN+rVV10", "program": "our DFT code", "energy_above_hull_meV_per_atom": 25, "magnetic_order": "none"}, "notes_on_the_results": {"notes": ["VASP then ran HSE06 on five of the defect's structures and on the perfect cell, with the atoms held. Those are the states that were stable in r²SCAN or might become so, and the hybrid hasn't tested any other charge. The valence-band top is the perfect cell's highest level, moved by r²SCAN's step from its k-point to the true top, and the gap of 1.3 eV is HSE06's by our DFT code. These values leave out spin–orbit coupling, which narrows the ground state's gap by 0.03 eV.", "As the Fermi level rises through the gap, the defect's charge goes from +2 to +1, then 0. (+2/+1) lies 0.38 eV above the valence-band top and 0.94 eV below the conduction-band bottom. (+1/0) lies 0.61 eV above the valence-band top and 0.71 eV below the conduction-band bottom. No negative state was found to be stable in the gap (though the crossing (0/−2) lies only 0.14 eV inside the conduction band).", "Counting from the valence-band top, the study from r²SCAN+rVV10's energies, in the same gap, has (+2/+1) at 0.29 eV; (+1/0) at 0.57 eV; (0/−2) at 1.30 eV.", "At a charge of +2, it has 3 S at 2.04 to 2.35 Å, where Hg had 4 S at 2.55 Å (of which 1 S is now 2.89 Å away), and lies 0.3 Å off the site. At a charge of +1, with one unpaired electron and 42% of the atoms' spin on one S, it has 2 S at 2.07 Å, where Hg had 4 S at 2.55 Å (of which 2 S are now 2.86 to 2.97 Å away), and lies 0.6 Å off the site. At a charge of 0, it has 2 S at 2.14 Å, where Hg had 4 S at 2.55 Å (of which 2 S are now 2.87 to 3.24 Å away), and lies 0.9 Å off the site.", "The charge +1 is stable by only 0.11 eV, which is within this method's error, so it may not be stable at all."], "on_the_method": {"known_error": "This sort of defect wasn't checked systematically, but donors' levels deeper than 0.1 eV were 0.3 eV from measured ones on average, and anion vacancies' 0.5 eV."}}, "run_times": {"this_property": ["Our DFT code, r²SCAN single point, 2 runs (16 atoms): 27 s (36 k-points) and 38 s (96 k-points) on 4 vCPUs (AMD EPYC).", "Our DFT code, r²SCAN single point with band energies (16 atoms, 72 k-points, bands at 93 k-points): 34 s on 16 vCPUs (AMD EPYC).", "Our DFT code, r²SCAN single point with band energies (16 atoms, 72 k-points, bands at 4 k-points): 43 s on 4 vCPUs (AMD EPYC).", "Our DFT code, HSE06 single point (16 atoms, 54 k-points): 2.0 min on 32 vCPUs (AMD EPYC).", "Our DFT code, r²SCAN single point with band energies (16 atoms, 54 k-points, bands at 4 k-points): 18 s on 4 vCPUs (AMD EPYC).", "Our DFT code, r²SCAN DFPT Γ-point phonons, permittivity and Born charges with their ground state (16 atoms, 96 k-points, further k-points of its own for the field's response): 5.4 min on 16 vCPUs (AMD EPYC).", "pydefect, finite-size charge corrections, 29 runs: 2 to 3 s each on 4 vCPUs (AMD EPYC), summing to 73 s.", "Its runs, timed or not, include those on the perfect crystal, and the semilocal search for the defect's structures."]}}